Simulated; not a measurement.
{"formula": "BiI", "space_group": "C2/m", "property": "relaxed structure and formation energy", "method": {"name": "r²SCAN+rVV10", "program": "dft", "known_error": "On crystals of molecules or chains in our tests, it missed measured formation enthalpies by 0.07 eV per atom and volumes by 3% on average. Its competing phases and elements may have used one too. Put on one zero, their energies agreed within 0.13 meV per atom in nine of ten, but about one magnetic run in fifty ended in another state."}, "notes": ["The hull is built from a list of measured and predicted phases of these elements, in the same method. Most of those were relaxed by a learned potential and then loosely by DFT, which in a few left the potential's cell as it was.", "Without spin–orbit coupling, which lowers free atoms of Tl, Pb, Bi and Po, the cohesive energy is too high.", "A label such as Bi1 counts that element's sites, in the structure's order.", "Without spin–orbit coupling, the gap in r²SCAN+rVV10 of a compound of Pb, Bi or Po can be far wider than the real one, as it is in PbTe and Bi₂Te₃.", "With spin–orbit coupling a gap in r²SCAN+rVV10 is usually too narrow, so it needn't be nearer the real one than the gap without."], "structure": {"cell": {"a": 14.805, "b": 4.363, "c": 10.571, "beta": 108.4}, "sites": [["Bi", "4i", 0.1772, 0, 0.4898], ["Bi", "4i", 0.2065, 0, 0.7896], ["I", "4i", 0.1354, 0, 0.1192], ["I", "4i", 0.4511, 0, 0.2739]], "relaxed_in": "r²SCAN+rVV10", "before_relaxation": {"source": "a measured one from the Crystallography Open Database", "space_group": "C2/m", "cell": {"a": 14.386, "b": 4.43, "c": 10.493, "beta": 107.87}, "sites": [["Bi", "4i", 0.175, 0, 0.4845], ["Bi", "4i", 0.1993, 0, 0.7844], ["I", "4i", 0.1404, 0, 0.1153], ["I", "4i", 0.4625, 0, 0.2832]]}}, "values": {"formation_energy_eV_per_atom": -0.33, "energy_above_hull_meV_per_atom": 12, "cohesive_energy_eV_per_atom": 2.33, "band_gap_eV": 0.99, "gap_is_direct": true, "least_direct_gap_eV": 0.99, "density_g_per_cm3": 6.89, "volume_Å3_per_atom": 40.5, "magnetic_order": "none", "formation_energy_with_spin_orbit_eV_per_atom": -0.292, "band_gap_with_spin_orbit_eV": 0.0, "states_at_fermi_level_with_spin_orbit_per_eV_per_atom": null, "dimensions_of_bonding": 1, "is_polar": false, "nearest_neighbours_Å": {"Bi–Bi": 3.03, "Bi–I": 3.11}, "neighbours": {"Bi1": "3 Bi (2 at 3.03 and 1 at 3.06 Å) and 1 I at 3.77 Å [2 more I at 4.04 Å]", "Bi2": "1 Bi at 3.06 Å and 4 I (2 at 3.11 and 2 at 3.12 Å) [BiI₄, flat, with angles of 89, 91 and 175°]", "I1": "3 Bi (2 at 3.12 and 1 at 3.77 Å, the nearest two 89° apart)", "I2": "2 Bi at 3.11 Å (89° apart)"}, "lowest_mixture_of_other_formulas": [{"formula": "BiI3", "space_group": "R-3", "share_of_atoms": 0.667, "formation_energy_eV_per_atom": -0.513, "structure_is_from": "the Materials Project"}, {"formula": "Bi", "share_of_atoms": 0.333}], "energy_above_that_mixture_meV_per_atom": 12}, "measured": ["Measured at an unlisted temperature: a = 14.386 Å, b = 4.430 Å, c = 10.493 Å and β = 107.87° (Zeitschrift für anorganische und allgemeine Chemie 438, 37, 1978; COD 1528276). The relaxed volume is 1.8% larger. In the measured cell, the relaxed fractional coordinates put every atom within 0.17 Å of its measured place.", "The measured band gap is 0.125 eV, at 316 K, by angle-resolved photoemission, on a single crystal, taken here to be of the form with space group C2/m (Zhao et al., arXiv:2407.19375, 2024).", "The measured topological class is that of a weak topological insulator, at 316 K, by angle-resolved photoemission, on a single crystal (Zhao et al., arXiv:2407.19375, 2024).", "A measured gap includes the effects of vibrations and of spin–orbit coupling, which usually narrow it, and an optical one is lower again by the exciton's binding. Where the gap is indirect, a value that isn't said to be direct or indirect may be the lowest direct gap.", "Measured: band gap 0.09 eV (ARPES).", "Measured: band gap 0.14 eV (ARPES on cleaved).", "Measured: formation enthalpy -13.33 kcal/mol (298 K).", "Measured: volume 39.78 Å³/atom (diffraction)."], "notes_on_the_results": {"notes": ["DFT reaches this structure both by itself and after a learned potential has taken the relaxation's first steps. No distortion of lower symmetry was looked for, except any that an order of spins or orbitals brings, so the crystal may be unstable against one.", "The values with spin–orbit coupling rest on a further run, with no atom moved. All the others leave it out. In our tests on four compounds of Pb, formation energies lay 0.12 eV per atom below measured enthalpies on average without the coupling, and 0.03 below with it. Its states at the Fermi level have no value with spin–orbit coupling, since the mesh of k-points doesn't resolve so few.", "Through its 1 I, Bi1 shares corners with 2 Bi (Bi–I–Bi 80°). Through its 4 I, Bi2 shares edges with 2 Bi, and corners with 2 Bi (Bi–I–Bi 80°).", "The strongest bonds, judged by their lengths, form chains, and the shortest contact between those is Bi–I at 3.95 Å.", "The formation energy is relative to rhombohedral Bi and solid I₂.", "Another structure of this formula, a measured one (COD 1528275) in space group C2/m too, is level with the crystal, and has nearly the same volume.", "No moments survive from a start with parallel spins.", "The band gap is direct, at the zone-boundary point k = (1, 0, 0). The valence bands are as high at the zone-boundary point k = (1, 0, −0.5), to within 0.01 eV. Here k is in the reciprocal axes of the conventional cell.", "With spin–orbit coupling it has no gap, as the valence and conduction bands touch."]}, "run_times": {"relaxation_and_ground_state": ["r²SCAN+rVV10 single point, 2 runs (8 atoms, spin-polarised): 5 s (30 k-points) and 10 s (36 k-points) on 16 vCPUs.", "r²SCAN+rVV10 single point (8 atoms, 36 k-points): 7 s on 4 vCPUs (Intel Xeon 6975P-C).", "r²SCAN+rVV10 relaxation, 4 runs (8 atoms): from 8 s (25 k-points, 4 steps) to 33 s (60 k-points, 9 steps) on 4 vCPUs, summing to 85 s.", "r²SCAN+rVV10 single point with band energies (8 atoms, 80 k-points, bands at 133 k-points): 3 s on one H100 GPU.", "r²SCAN+rVV10 single point with band energies (8 atoms, 80 k-points, bands at 15 k-points): 15 s on 4 vCPUs (Intel Xeon Platinum 8259CL).", "r²SCAN+rVV10+SOC single point with band energies (8 atoms, 36 k-points, bands at 9 k-points): 7 s on 16 vCPUs (AMD EPYC).", "r²SCAN+rVV10+SOC single point with density of states (8 atoms, 60 k-points, 480-point k-mesh for the density of states): 2.7 min on 16 vCPUs (AMD EPYC).", "Together these used 56 vCPU-minutes and 3 s of an H100."]}}